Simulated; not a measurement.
{"material": "amorphous SiO₂/largely crystalline HfO₂ with an oxide layer of 75% W and 25% Lu", "family": "dipole layers between amorphous silica and largely crystalline hafnia", "design": {"dopant": "Lu", "codopant": "W", "share": 75}, "added_cations_1e14_per_cm2": {"Lu": 1.81, "W": 5.44}, "method": "Learned potentials made this structure. NEP89 quenched the two films, and PET-MAD relaxed them, and then, with every mass set to 25 u, melted the middle of the stack at 5000 K, held it at 3200 K for 4.5 ps, cooled it to 1400 K in 9 ps and then to 100 K, and relaxed it. r²SCAN at 500 eV (PAW, Γ point, dipole correction) then relaxed it for up to 12 steps, towards 0.12 eV/Å. Atoms tagged 0 stayed where the potentials put them, and those tagged 2 moved as one body. The undoped stacks' and crystalline oxides' values were calculated beforehand in the DFT code, with the same PAW files. A threshold shift is the vacuum step of a blank, which is the same stack with a layer of HfO₂, less this stack's.", "check_against_measurements": "This method missed its check: for six elements, differences between mean shifts were 0.32 V off, where 0.25 was allowed and predicting no change gives 0.44. That supports a large change's direction, and not its size. The other quantities are unchecked. No measured shift was compared for Lu. No measured shift was compared for W.", "limits": "There is no silicon channel, gate metal or fixed charge, and the layer was put at the interface by hand. The potentials have no explicit long-range electrostatics. PET-MAD's energies favour large dipoles more than r²SCAN's do, so it probably exaggerates differences between layers. The slab's free faces can set its gap. The melt's height is fixed by an assumed volume for each oxide, which the added thickness mostly repeats.", "note": "This is one small glass. Its step scatters from glass to glass by 0.6 to 1.2 V, depending on the layer, so only the mean of many is a prediction. A state's shares are as the DFT code divides it among the atoms, and another division would give other shares.", "zero_of_the_shifts": "The blank only adds HfO₂ to HfO₂, which should shift nothing, yet its vacuum step lies 0.26 ± 0.05 V from that of the stack with no layer, for an unknown cause. So the zero of these shifts is unsure by about that much, and those from the blank were mostly more negative than the measured ones. This layer's mean shift is negative from the blank and positive from the stack with no layer, so the calculation doesn't show which way it moves a threshold.", "threshold_shift_of_all_cells_V": {"mean": -0.038, "standard_error": 0.074, "cells": 126, "mean_from_the_stack_with_no_layer": 0.243}, "r2SCAN": {"vacuum_step_hafnia_less_silica_eV": -1.58, "slab_gap_eV": 2.873, "highest_filled_state_shares": {"O": 0.95, "Si": 0.0, "Hf": 0.05, "Lu": 0.0, "W": 0.0}, "lowest_empty_state_shares": {"O": 0.39, "Si": 0.0, "Hf": 0.05, "Lu": 0.0, "W": 0.56}, "threshold_shift_V": -0.122, "largest_force_left_eV_per_angstrom": 0.109, "dopants": {"Lu": {"effective_coordination_number": 4.58, "oxygen_bond_angstrom": 2.16, "share_of_its_oxygens_on_Si": 0.4, "share_of_its_oxygens_on_Hf": 0.4}, "W": {"effective_coordination_number": 4.32, "oxygen_bond_angstrom": 1.818, "share_of_its_oxygens_on_Si": 0.04, "share_of_its_oxygens_on_Hf": 0.67}}, "Si_O_Si_bridges": 44, "oxygens_on_one_Si": 9, "O_O_bonds": 0}, "structure_from_the_learned_potentials": {"cell_angstrom": [10.5, 10.5, 30.0], "elements": "O O O O O Si Si Si Si O Si Si O O O O O O O O Si Si O O Si Si O O O O Si O O Si Si O O Si O O Si Si Si Si O Si O O O O O O Si Si O O O Si O O O O O Si O O O O O Si O O Hf O Hf Hf Hf Hf O O O O O O O O O O O Hf O O O O O O O O O O O O O O Hf Hf Hf O O O O O Hf Hf Hf O O O O O Hf Hf Hf Hf Hf Hf O Hf O Hf Hf O O O O O Hf Hf O O Hf O O O O O O Lu O W O O O W W O O O O W O O Lu O W W O O O O O O O", "tags": "01101001111001001110010101100011110000111111101110000111000000000011100122111121112121122122212112121221121221212121121212212222112211112122211211111111111111111111111111111", "positions_angstrom": [[1.5, 6.109, 8.44], [6.848, 0.637, 12.979], [10.279, 10.04, 11.812], [9.453, 1.032, 5.113], [8.686, 8.245, 10.708], [4.208, 8.184, 6.118], [9.647, 2.476, 5.908], [8.44, 6.593, 10.879], [9.793, 9.412, 10.409], [3.59, 9.321, 10.214], [7.23, 4.364, 9.39], [3.072, 6.487, 8.307], [7.533, 4.379, 7.809], [9.173, 5.168, 11.848], [8.498, 3.562, 5.495], [2.8, 2.696, 7.432], [2.162, 1.66, 9.699], [0.606, 3.736, 10.863], [4.804, 7.807, 11.92], [9.347, 2.106, 7.471], [7.524, 4.675, 6.223], [9.449, 3.627, 11.261], [7.769, 8.031, 7.552], [3.205, 3.675, 11.004], [6.704, 9.218, 7.582], [0.245, 7.138, 8.793], [7.349, 6.826, 12.127], [3.265, 4.152, 5.348], [8.193, 6.123, 5.838], [9.105, 8.671, 5.312], [1.905, 2.635, 11.0], [5.152, 2.535, 12.234], [9.223, 0.226, 9.582], [5.431, 0.94, 12.288], [9.963, 10.041, 5.624], [0.976, 9.902, 5.105], [5.645, 8.907, 6.397], [2.952, 1.328, 8.297], [5.632, 0.434, 10.785], [9.318, 2.383, 12.248], [5.824, 6.601, 12.442], [3.502, 7.831, 10.864], [7.247, 0.357, 14.507], [4.827, 3.793, 11.26], [9.981, 6.303, 9.971], [2.338, 2.895, 5.876], [4.357, 0.011, 13.079], [3.79, 6.689, 9.741], [7.403, 5.903, 9.828], [3.351, 7.867, 7.471], [0.69, 3.065, 5.743], [9.98, 10.101, 7.247], [4.397, 5.188, 5.986], [4.874, 10.13, 9.642], [5.887, 9.086, 8.967], [5.168, 5.188, 12.028], [5.934, 4.643, 5.783], [2.359, 10.478, 5.72], [3.961, 5.355, 7.554], [3.424, 9.337, 5.298], [2.252, 0.192, 7.352], [2.692, 1.472, 5.126], [4.458, 0.77, 8.56], [8.807, 7.499, 6.445], [10.143, 7.243, 7.308], [4.354, 6.725, 5.371], [0.418, 8.626, 9.456], [8.41, 3.442, 10.036], [5.771, 3.797, 9.911], [9.003, 0.622, 8.028], [7.481, 0.161, 7.598], [2.105, 7.464, 11.508], [4.091, 4.921, 24.466], [5.241, 3.17, 24.891], [7.871, 8.575, 20.683], [6.089, 2.484, 16.997], [2.284, 1.421, 20.626], [7.207, 8.831, 17.04], [10.491, 3.18, 24.895], [6.697, 10.16, 21.136], [4.778, 5.511, 20.36], [0.088, 1.08, 19.681], [2.799, 3.178, 24.842], [9.437, 4.979, 16.242], [5.562, 4.921, 23.077], [2.818, 4.642, 18.771], [6.574, 9.394, 15.053], [5.561, 8.423, 23.075], [10.488, 10.179, 24.89], [4.596, 8.878, 14.145], [8.046, 10.177, 24.84], [8.088, 8.427, 22.883], [5.562, 1.424, 23.072], [2.364, 1.852, 18.629], [2.797, 10.174, 24.837], [4.053, 0.257, 20.423], [10.372, 2.703, 14.749], [2.841, 1.43, 22.882], [6.087, 1.669, 18.742], [2.839, 8.428, 22.878], [8.834, 0.379, 14.525], [5.238, 10.173, 24.887], [5.236, 6.671, 24.89], [3.997, 2.804, 20.708], [10.354, 0.972, 13.174], [1.427, 10.179, 23.364], [5.624, 1.486, 20.607], [8.09, 4.925, 22.885], [10.487, 6.676, 24.891], [5.898, 4.484, 16.951], [8.045, 6.68, 24.841], [8.295, 10.272, 18.064], [6.68, 3.174, 23.365], [6.642, 5.011, 20.556], [1.43, 3.18, 23.367], [9.767, 8.8, 20.445], [6.986, 6.855, 21.257], [8.091, 1.429, 22.884], [10.395, 1.146, 16.863], [8.049, 3.177, 24.842], [3.032, 4.679, 20.832], [4.089, 8.422, 24.463], [9.34, 8.426, 24.468], [3.675, 8.246, 17.278], [6.676, 6.673, 23.366], [9.343, 4.926, 24.469], [2.795, 6.678, 24.833], [4.094, 1.423, 24.466], [1.805, 6.59, 21.117], [8.721, 6.17, 17.794], [6.678, 10.175, 23.365], [0.311, 8.428, 23.078], [1.766, 9.985, 21.199], [6.662, 3.149, 21.244], [1.559, 3.236, 21.236], [7.055, 4.687, 14.544], [9.343, 1.428, 24.469], [0.824, 7.779, 19.751], [0.313, 1.432, 23.079], [2.84, 4.923, 22.88], [1.425, 6.677, 23.362], [3.629, 9.419, 15.73], [1.545, 7.187, 15.931], [0.311, 4.927, 23.076], [8.183, 2.687, 16.883], [0.655, 9.227, 18.097], [4.346, 4.857, 14.622], [0.795, 5.939, 11.898], [1.552, 1.782, 12.311], [2.508, 3.365, 17.609], [7.818, 7.793, 18.744], [5.43, 8.89, 17.836], [4.002, 2.722, 16.818], [10.09, 0.152, 18.272], [2.803, 5.794, 14.858], [9.263, 8.118, 16.211], [3.182, 7.364, 14.007], [2.788, 8.138, 19.097], [4.184, 6.598, 16.378], [9.8, 3.199, 16.329], [0.7, 9.701, 14.574], [7.755, 4.957, 18.959], [3.576, 8.827, 20.932], [7.068, 6.824, 16.438], [5.979, 5.586, 15.507], [0.197, 8.101, 15.081], [5.73, 7.0, 14.054], [2.182, 4.542, 16.154], [6.392, 1.345, 15.469], [10.424, 6.439, 18.704], [0.561, 3.385, 17.645], [10.382, 7.185, 13.615], [1.788, 5.101, 13.588]]}, "structure_after_r2SCAN": {"cell_angstrom": [10.5, 10.5, 30.0], "elements": "O O O O O Si Si Si Si O Si Si O O O O O O O O Si Si O O Si Si O O O O Si O O Si Si O O Si O O Si Si Si Si O Si O O O O O O Si Si O O O Si O O O O O Si O O O O O Si O O Hf O Hf Hf Hf Hf O O O O O O O O O O O Hf O O O O O O O O O O O O O O Hf Hf Hf O O O O O Hf Hf Hf O O O O O Hf Hf Hf Hf Hf Hf O Hf O Hf Hf O O O O O Hf Hf O O Hf O O O O O O Lu O W O O O W W O O O O W O O Lu O W W O O O O O O O", "tags": "01101001111001001110010101100011110000111111101110000111000000000011100122111121112121122122212112121221121221212121121212212222112211112122211211111111111111111111111111111", "positions_angstrom": [[1.5, 6.109, 8.44], [7.105, 0.497, 12.919], [10.452, 10.067, 11.759], [9.453, 1.032, 5.113], [8.797, 8.276, 10.71], [4.208, 8.184, 6.118], [9.647, 2.476, 5.908], [8.603, 6.611, 10.882], [9.89, 9.441, 10.383], [3.672, 9.343, 10.287], [7.407, 4.356, 9.409], [3.072, 6.487, 8.307], [7.533, 4.379, 7.809], [9.362, 5.164, 11.884], [8.498, 3.562, 5.495], [2.8, 2.696, 7.432], [2.206, 1.67, 9.711], [0.828, 3.773, 10.926], [4.978, 7.787, 11.885], [9.347, 2.106, 7.471], [7.524, 4.675, 6.223], [9.656, 3.645, 11.281], [7.769, 8.031, 7.552], [3.457, 3.585, 11.036], [6.704, 9.218, 7.582], [0.285, 7.168, 8.78], [7.534, 6.816, 12.133], [3.265, 4.152, 5.348], [8.193, 6.123, 5.838], [9.105, 8.671, 5.312], [2.102, 2.642, 11.024], [5.455, 2.544, 12.345], [9.261, 0.239, 9.579], [5.668, 0.933, 12.317], [9.963, 10.041, 5.624], [0.976, 9.902, 5.105], [5.645, 8.907, 6.397], [2.952, 1.328, 8.297], [5.693, 0.507, 10.775], [9.55, 2.395, 12.27], [6.004, 6.612, 12.436], [3.618, 7.839, 10.898], [7.539, 0.33, 14.466], [5.062, 3.759, 11.333], [10.106, 6.342, 10.018], [2.338, 2.895, 5.876], [4.612, 0.028, 13.158], [3.788, 6.701, 9.746], [7.572, 5.899, 9.835], [3.351, 7.867, 7.471], [0.69, 3.065, 5.743], [9.98, 10.101, 7.247], [4.397, 5.188, 5.986], [4.919, 10.167, 9.662], [5.911, 9.104, 8.983], [5.34, 5.19, 12.063], [5.934, 4.643, 5.783], [2.359, 10.478, 5.72], [3.961, 5.355, 7.554], [3.424, 9.337, 5.298], [2.252, 0.192, 7.352], [2.692, 1.472, 5.126], [4.458, 0.77, 8.56], [8.807, 7.499, 6.445], [10.143, 7.243, 7.308], [4.354, 6.725, 5.371], [0.503, 8.658, 9.415], [8.65, 3.481, 10.019], [5.994, 3.757, 9.987], [9.003, 0.622, 8.028], [7.481, 0.161, 7.598], [2.251, 7.506, 11.628], [4.661, 4.751, 24.461], [5.811, 3.0, 24.886], [8.381, 8.443, 20.667], [6.472, 2.48, 16.938], [2.817, 1.27, 20.619], [7.628, 8.804, 17.08], [11.061, 3.01, 24.89], [7.179, 9.99, 21.12], [5.331, 5.331, 20.396], [0.608, 0.961, 19.736], [3.369, 3.007, 24.837], [9.831, 4.849, 16.278], [6.132, 4.751, 23.072], [3.308, 4.531, 18.781], [6.89, 9.412, 15.121], [6.13, 8.253, 23.07], [11.058, 10.008, 24.885], [4.892, 8.907, 14.215], [8.616, 10.007, 24.835], [8.658, 8.257, 22.878], [6.132, 1.254, 23.067], [2.873, 1.789, 18.636], [3.366, 10.004, 24.832], [4.578, 0.126, 20.37], [10.774, 2.585, 14.792], [3.41, 1.259, 22.878], [6.489, 1.62, 18.669], [3.408, 8.258, 22.873], [9.123, 0.353, 14.503], [5.808, 10.003, 24.882], [5.806, 6.501, 24.885], [4.532, 2.655, 20.722], [10.611, 0.955, 13.147], [1.996, 10.009, 23.36], [6.145, 1.365, 20.552], [8.659, 4.755, 22.88], [11.057, 6.506, 24.886], [6.352, 4.484, 16.916], [8.614, 6.51, 24.836], [8.763, 10.129, 18.241], [7.25, 3.003, 23.36], [7.204, 4.851, 20.586], [2.0, 3.01, 23.362], [10.265, 8.751, 20.377], [7.549, 6.698, 21.258], [8.661, 1.259, 22.879], [10.767, 0.996, 16.944], [8.618, 3.007, 24.837], [3.562, 4.534, 20.83], [4.659, 8.252, 24.458], [9.909, 8.256, 24.463], [4.078, 8.241, 17.334], [7.246, 6.503, 23.361], [9.912, 4.756, 24.464], [3.365, 6.508, 24.828], [4.664, 1.253, 24.461], [2.29, 6.406, 21.135], [9.157, 6.096, 17.81], [7.247, 10.004, 23.36], [0.881, 8.258, 23.073], [2.325, 9.813, 21.196], [7.218, 2.975, 21.237], [2.112, 3.077, 21.247], [7.403, 4.747, 14.468], [9.913, 1.258, 24.464], [1.349, 7.672, 19.804], [0.882, 1.262, 23.074], [3.41, 4.753, 22.876], [1.995, 6.507, 23.357], [3.976, 9.452, 15.813], [1.89, 7.19, 15.958], [0.88, 4.757, 23.071], [8.578, 2.549, 16.928], [1.254, 9.142, 18.139], [4.693, 4.874, 14.669], [0.969, 5.954, 12.0], [1.796, 1.783, 12.339], [2.92, 3.296, 17.597], [8.216, 7.674, 18.752], [5.846, 8.86, 17.869], [4.398, 2.722, 16.746], [10.579, -0.007, 18.372], [3.142, 5.797, 14.9], [9.676, 8.19, 16.279], [3.504, 7.377, 14.061], [3.318, 7.948, 19.182], [4.602, 6.638, 16.392], [10.192, 3.071, 16.371], [1.056, 9.721, 14.536], [8.278, 4.824, 18.963], [4.192, 8.693, 20.941], [7.504, 6.823, 16.417], [6.361, 5.622, 15.488], [0.568, 8.138, 15.109], [6.01, 7.034, 14.053], [2.53, 4.585, 16.229], [6.726, 1.42, 15.349], [10.852, 6.412, 18.726], [0.977, 3.251, 17.67], [10.626, 7.196, 13.692], [2.132, 5.119, 13.616]]}, "run_times": ["melt and quench of 2 cells with the learned potential PET-MAD, 64 runs (173 atoms): 2,756 to 6,761 s each on 4 vCPUs (AMD EPYC, Intel Xeon).", "r²SCAN relaxation, 127 runs (173 atoms): 136 to 1,190 s each on 16 vCPUs (AMD EPYC, Intel Xeon).", "HSE06 single point, 4 runs (173 atoms): 491 to 932 s each on 16 vCPUs (AMD EPYC, Intel Xeon)."]}